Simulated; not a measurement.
{"formula": "NbTe2", "space_group": "P6_3/mmc", "property": "optical response and colour of a metal", "method": {"name": "r²SCAN+rVV10", "program": "dft", "known_error": "In our tests on 21 metals, its reflectance near 633 nm missed the measured one by 4 percentage points in the median, but by 19 to 28 in copper, TiN and AuAl₂, and in an earlier test by 38 in VN."}, "notes": ["The spectrum is that of independent particles, without local fields or spin–orbit coupling. The free electrons' damping isn't calculated, but taken as 0.1 eV. The transitions between bands are smeared by 0.1 eV, and their lifetimes, which would smooth peaks and dips, are left out.", "A reflectance is a flat surface's at normal incidence, and the colour is that of its mirror reflection in daylight. They and ε are means over polarisations. The film is free-standing and has that mean ε, and the sunlight is AM1.5G. The sphere is far smaller than the wavelength, and a value for a range is a mean over photon energy. The dip is the lowest clear local minimum from 390 to 750 nm, and its place is only rough.", "These are the figures of the magnetic order that is given, and can change much with that order. The plasma energy and colour can be far off if the moments are false. Local fields would change ε most for light polarised perpendicular to its layers.", "The lowest plasmon is taken as the first energy at which ε₁ rises through zero with an ε₂ under 2, or under 5 if that zero is sharp. The strongest peak of energy loss can lie far higher. Over 8 eV ε₁ often grazes zero, so the plasmon can be many eV wide, and another zero could have counted. Its energy hasn't been tested against measurement.", "The remaining notes are on the crystal's structure and ground state.", "r²SCAN+rVV10 can give a metal moments that are too large, or that the real one lacks, and can choose the wrong order."], "caution": "The crystal's structure or ground state is in some doubt; see the notes after the results.", "structure": {"cell": {"a": 3.712, "c": 13.801}, "sites": [["Nb", "2b", 0, 0, 0.25], ["Te", "4f", "1/3", "2/3", 0.1185]], "relaxed_in": "r²SCAN+rVV10", "starting_structure": "a guess, made by putting other elements into a known structure and scaling its cell"}, "values": {"unscreened_plasma_energy_of_free_electrons_eV": 1.53, "least_unscreened_plasma_energy_over_polarisations_eV": 0.39, "polarisation_of_plasmon_and_onset": "across c", "lowest_plasmon_eV": 18.42, "interband_onset_eV": 0.57, "reflectance_percent": {"450 nm": 35, "550 nm": 41, "633 nm": 39, "650 nm": 37}, "permittivity_at_633_nm": {"ε1": 15, "ε2": 8.3}, "dip_in_reflectance": {"wavelength_nm": 480, "reflectance_percent": 34}, "interband_ε2": {"0.5 eV": 17, "0.75 eV": 12, "1 eV": 12, "1.25 eV": 10, "1.5 eV": 6.9, "2 eV": 9.1, "3 eV": 8.3, "5 eV": 11}, "colour_CIELAB": {"L*": 69, "a*": -4, "b*": 6, "C*": 7}, "sunlight_absorbed_by_an_opaque_piece_percent": 62, "daylight_through_a_10_nm_film_percent": 33, "width_of_hyperbolic_range_eV": 0.02, "absorption_of_a_small_sphere_in_water_um2_per_um3": {"400 to 700 nm": 8.1, "700 to 1350 nm": 4.5}, "mean_interband_ε2_from_800_to_2500_nm": 11}, "ground_state": {"method": "r²SCAN+rVV10", "program": "dft", "energy_above_hull_meV_per_atom": 0, "magnetic_order": "antiferromagnetic", "kind_of_order_is_decided_in_this_method": false}, "notes_on_the_results": {"notes": ["The free electrons' plasma energy is 1.53 eV (1.9 across c and 0.4 along c). The plasmon is given for light polarised across c, where the crystal conducts best. That polarisation's ε₁ first rises through zero at 0.39 eV, but with an ε₂ of 5.5 that is too damped to count as a plasmon. The lowest zero that is sharp, or has little loss, is the plasmon at 18.42 eV.", "Up to 8 eV, the mean ε₂ of the transitions between bands has local peaks of 15 at 0.6 eV, 14 at 2.3 eV and 19 at 3.8 eV. For light polarised across c, the ε₂ of the transitions between bands first reaches 1 at 0.57 eV. A clear window, in which it stays under 1 just above the plasmon, is looked for only where the plasmon lies under 5 eV.", "Between 0.5 and 5 eV, a small sphere of it in water absorbs with its most prominent peak at 2.52 eV, where its cross-section for each volume is 12 μm² per μm³ and ε is 5.7 + 11i for the polarisation that absorbs most. By 5 eV that cross-section has risen further, to 47. The sphere's plasmon needs ε₁ near −3.5 and a small ε₂.", "From 3.78 eV to 4.76 eV, ε₁ is negative for one polarisation and positive for another, and that is the widest of several such stretches. But to count as hyperbolic it has to be larger in size than ε₂ in both, and no such range is 0.05 eV wide. Within that stretch it comes nearest at 4.24 eV, where ε is −2.8 + 13i across c and 3.5 + 18i along c.", "The remaining notes are on the crystal's structure and ground state.", "The magnetic order is undecided, since the lowest states are too close to rank with confidence."]}, "run_times": {"this_property": ["r²SCAN+rVV10 single point with independent-particle optics (6 atoms, 676 k-points, 56 empty bands, spin-polarised): 48 min on 4 vCPUs (AMD EPYC)."]}}